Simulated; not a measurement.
{"formula": "Ba2Ca3Pt4", "space_group": "P2_1/c", "property": "relaxed structure and formation energy", "method": {"name": "r²SCAN", "program": "our DFT code", "known_error": "On alloys and other crystals with few anions or none in our tests, it missed measured formation enthalpies by 0.05 eV per atom and volumes by 1.5% on average. Its competing phases and elements may have used any of our builds. Put on one zero, their energies agreed within 0.13 meV per atom in nine of ten, but about one magnetic run in fifty ended in another state."}, "notes": ["A learned potential took the relaxation's first steps, and DFT finished it. No distortion of lower symmetry was looked for, except any that an order of spins or orbitals brings, so the crystal may be unstable against one.", "The values with spin–orbit coupling rest on a further run, with no atom moved. All the others leave it out. In our tests on six compounds, our DFT code and VASP differed by 0.01 eV per atom on average in the coupling's effect on the formation energy.", "The hull is built from a list of measured and predicted phases of these elements, in the same method. Most of those were relaxed by a learned potential and then loosely by DFT, which in a few left the potential's cell as it was.", "In our tests the cohesive energies of 22 transition metals missed by 0.4 eV per atom on average, and a compound carries its elements' errors in proportion.", "The states at the Fermi level are averaged over about 0.1 eV.", "A label such as Ca1 counts that element's sites, in the structure's order.", "The formation energy is relative to bcc Ba, fcc Ca and fcc Pt.", "Our list of phases has no other structure of this formula, so none was compared."], "structure": {"cell": {"a": 8.009, "b": 8.007, "c": 7.821, "beta": 108.81}, "sites": [["Ba", "4e", 0.3073, 0.1738, 0.4272], ["Ca", "2a", 0, 0, 0], ["Ca", "4e", 0.2502, 0.6745, 0.2503], ["Pt", "4e", 0.0002, 0.6226, 0.8761], ["Pt", "4e", 0.4128, 0.5375, 0.6238]], "relaxed_in": "r²SCAN", "before_relaxation": {"source": "a calculated one from the Alexandria database", "space_group": "P2_1/c", "cell": {"a": 8.069, "b": 8.065, "c": 7.885, "beta": 108.82}, "sites": [["Ba", "4e", 0.308, 0.1736, 0.4282], ["Ca", "2a", 0, 0, 0], ["Ca", "4e", 0.2505, 0.6733, 0.2504], ["Pt", "4e", 0.0011, 0.6225, 0.8758], ["Pt", "4e", 0.4121, 0.5384, 0.6236]]}}, "values": {"formation_energy_eV_per_atom": -0.916, "energy_above_hull_meV_per_atom": 0, "cohesive_energy_eV_per_atom": 4.59, "band_gap_eV": 0.0, "states_at_fermi_level_per_eV_per_atom": 0.37, "unenhanced_sommerfeld_coefficient_mJ_per_K2_per_mol_of_atoms": 0.86, "density_g_per_cm3": 8.22, "volume_Å3_per_atom": 26.37, "magnetic_order": "none", "formation_energy_with_spin_orbit_eV_per_atom": -0.857, "band_gap_with_spin_orbit_eV": 0.0, "states_at_fermi_level_with_spin_orbit_per_eV_per_atom": 0.37, "dimensions_of_bonding": 3, "is_polar": false, "nearest_neighbours_Å": {"Pt–Pt": 2.76, "Ca–Pt": 2.97, "Ba–Pt": 3.24}, "neighbours": {"Ba": "7 Pt at 3.24 to 3.67 Å, 4 Ca at 3.72 to 3.89 Å and 3 Ba (1 at 4.04 and 2 at 4.10 Å)", "Ca1": "6 Pt (2 at 3.10, 2 at 3.15 and 2 at 3.17 Å), 4 Ca (2 at 3.48 and 2 at 3.51 Å) and 4 Ba (2 at 3.72 and 2 at 3.76 Å)", "Ca2": "6 Pt at 2.97 to 3.07 Å, 2 Ca at 3.48 and 3.51 Å and 2 Ba at 3.83 and 3.89 Å", "Pt1": "1 Pt at 2.76 Å, 5 Ca at 2.98 to 3.17 Å and 3 Ba (1 at 3.25, 1 at 3.32 and 1 at 3.35 Å)", "Pt2": "1 Pt at 2.79 Å, 4 Ca at 2.97 to 3.15 Å and 4 Ba at 3.24 to 3.67 Å"}, "lowest_mixture_of_other_formulas": [{"formula": "Ca3Pt2", "space_group": "R-3", "share_of_atoms": 0.556, "formation_energy_eV_per_atom": -0.911, "structure_is_from": "the Materials Project"}, {"formula": "BaPt", "space_group": "P6_3/mmc", "share_of_atoms": 0.444, "formation_energy_eV_per_atom": -0.893, "structure_is_from": "the Materials Project"}], "energy_above_that_mixture_meV_per_atom": -13}, "notes_on_the_results": {"notes": ["The relaxed crystal is itself among the listed phases, one from Alexandria.", "No lower state came from starting with parallel spins."]}, "run_times": {"relaxation_and_ground_state": ["The learned potential PET-MAD, first guess at the structure, which DFT may not use (18 atoms): 7 s on 4 vCPUs (AMD EPYC).", "Our DFT code, r²SCAN single point (18 atoms, 3×3×3 k-mesh, spin-polarised): 33 s on 4 vCPUs (Intel Xeon).", "Our DFT code, r²SCAN single point, 4 runs (18 atoms): from 11 s (72 k-points, light settings) to 28 s (180 k-points) on 16 vCPUs, summing to 76 s.", "Our DFT code, r²SCAN relaxation (18 atoms, 90 k-points, 4 steps): 22 s on 16 vCPUs (AMD EPYC).", "Our DFT code, r²SCAN single point with band energies (18 atoms, 90 k-points, bands at 167 k-points): 54 s on 16 vCPUs (AMD EPYC).", "Our DFT code, r²SCAN single point with density of states (18 atoms, 40 k-points, 320-point k-mesh for the density of states): 25 s on 16 vCPUs (Intel Xeon).", "Our DFT code, r²SCAN+SOC single point with density of states (18 atoms, 40 k-points, 320-point k-mesh for the density of states): 77 s on 16 vCPUs (Intel Xeon).", "Together these used 70 vCPU-minutes."]}}